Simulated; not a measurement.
{"series": "H that takes the H off one passivated site (at H122, a dangling bond on In, backed by two P and one O) in a stack of Al₂O₃ on In-terminated InP(001), by that H", "what_changes": "that H", "about": "These values are gathered from the members' own records, and the series may have further members that aren't given here. A pair of members is compared in the methods that have both. The methods disagree on it if two put it in opposite orders, each by more than any stated margin, and it's otherwise too close to tell if one is within that margin. Signs are counted likewise. A percentage is null where the mean size is within the margin. Agreement between methods doesn't show that they're right.", "quantities": [{"quantity": "the barrier from the start, in eV", "methods_and_checks": ["Plane-wave PAW DFT, with waves that fade out about a cutoff of 510 eV and end at 561, the one k-point (¼, ¼, ¼) and 0.01 eV of Gaussian smearing. A learned potential proposed each route, and r²SCAN and HSE06 each relaxed its ends and its elastic band, unless a member's note says otherwise. The other hybrids are single points on HSE06's path, and the other functionals on r²SCAN's. Each member has its own lowest route, so the partner atoms can differ, as well as what the series changes. A route has a start and an end. Each is this route's own local minimum, with the reactants or the products side by side, and their lowest form can lie well under it. A site alone was relaxed once from the clean stack's structure, with no search for lower forms. Against 10 measured activation energies of H₂'s reaction with dangling bonds and of the H's loss, with zero-point terms, HSE06 was 0.35 eV off on average (16% of their size). That missed our marks, but beat predicting no change between like cases. The others' mean misses were: HISS 0.36 eV (17%), r²SCAN 0.39 eV (18%). At the Si and Ge of a channel, its barriers counted from H₂ in the gas were on average 0.33 eV too low (21%), and its energies to free an H atom 0.48 eV too high (18%). Some of the measured barriers count from H₂ dissolved in the oxide, which could move that first error by 0.1 eV (6%) either way. Those are all in Si, SiGe, SiC or SiO₂, and no other material's, passivant's or step's energy was checked. For Al₂O₃ on In-terminated InP(001), the HSE06 barrier for electrons from the valence edge of InP into amorphous Al₂O₃, as a mean over its interfaces, is 0.16 eV (4%) over the median of 2 laboratories' measurements, which span 0.6 eV. On Al₂O₃ on In-terminated InP(001): The disorder of so small a cell leaves a built-in field of about 0.5 V/nm in the film, in HSE06, which shifts its levels with depth."], "members": [{"member": "H in a bond of the channel, with the charge +1", "note": "The step is In–H + H in a bond of the channel → bare In + H₂, in a cell of charge +1. In HSE06 In2 doesn't end bare, but bonded to O121 too. In HSE06 and r²SCAN H264 starts on P9 alone, and not midway in a bond. In r²SCAN another route's start, with the reactants placed otherwise, lies 0.19 eV under this one's, so the barrier from there is that much higher. The two paths differ in whether In2–O249 changes, so some of the functionals' spread may come from that.", "HSE06": 0.7, "HISS": 0.81, "r²SCAN": 0.68}, {"member": "a proton on an anion", "note": "The step is In–H + H on an anion → bare In + H₂, in a cell of charge +1. In HSE06 In2 doesn't end bare, but bonded to O121 too.", "HSE06": 0.75, "HISS": 0.85, "r²SCAN": 0.65}], "agreement": {"margin": 0.05, "all methods": {"on_each_member's_sign": {"agree": 2, "disagree": 0}, "on_each_pair's_order": {"agree": 0, "disagree": 0, "too_close_to_tell": 1}}, "HISS against HSE06": {"on_each_member's_sign": {"agree": 2, "disagree": 0}, "on_each_pair's_order": {"agree": 0, "disagree": 0, "too_close_to_tell": 1}, "mean_difference": 0.105, "mean_absolute_difference_as_percent_of_the_mean_size": 14.5, "mean_absolute_difference_in_changes_between_members_as_percent_of_their_mean_size": 20.0}, "r²SCAN against HSE06": {"on_each_member's_sign": {"agree": 2, "disagree": 0}, "on_each_pair's_order": {"agree": 0, "disagree": 0, "too_close_to_tell": 1}, "mean_difference": -0.06, "mean_absolute_difference_as_percent_of_the_mean_size": 8.3, "mean_absolute_difference_in_changes_between_members_as_percent_of_their_mean_size": 160.0}}}, {"quantity": "the reverse barrier, in eV", "methods_and_checks": ["Plane-wave PAW DFT, with waves that fade out about a cutoff of 510 eV and end at 561, the one k-point (¼, ¼, ¼) and 0.01 eV of Gaussian smearing. A learned potential proposed each route, and r²SCAN and HSE06 each relaxed its ends and its elastic band, unless a member's note says otherwise. The other hybrids are single points on HSE06's path, and the other functionals on r²SCAN's. Each member has its own lowest route, so the partner atoms can differ, as well as what the series changes. A route has a start and an end. Each is this route's own local minimum, with the reactants or the products side by side, and their lowest form can lie well under it. A site alone was relaxed once from the clean stack's structure, with no search for lower forms. Against 10 measured activation energies of H₂'s reaction with dangling bonds and of the H's loss, with zero-point terms, HSE06 was 0.35 eV off on average (16% of their size). That missed our marks, but beat predicting no change between like cases. The others' mean misses were: HISS 0.36 eV (17%), r²SCAN 0.39 eV (18%). At the Si and Ge of a channel, its barriers counted from H₂ in the gas were on average 0.33 eV too low (21%), and its energies to free an H atom 0.48 eV too high (18%). Some of the measured barriers count from H₂ dissolved in the oxide, which could move that first error by 0.1 eV (6%) either way. Those are all in Si, SiGe, SiC or SiO₂, and no other material's, passivant's or step's energy was checked. For Al₂O₃ on In-terminated InP(001), the HSE06 barrier for electrons from the valence edge of InP into amorphous Al₂O₃, as a mean over its interfaces, is 0.16 eV (4%) over the median of 2 laboratories' measurements, which span 0.6 eV. On Al₂O₃ on In-terminated InP(001): The disorder of so small a cell leaves a built-in field of about 0.5 V/nm in the film, in HSE06, which shifts its levels with depth."], "members": [{"member": "H in a bond of the channel, with the charge +1", "note": "The step is In–H + H in a bond of the channel → bare In + H₂, in a cell of charge +1. In HSE06 In2 doesn't end bare, but bonded to O121 too. In HSE06 and r²SCAN H264 starts on P9 alone, and not midway in a bond. In r²SCAN another route's start, with the reactants placed otherwise, lies 0.19 eV under this one's, so the barrier from there is that much higher. The two paths differ in whether In2–O249 changes, so some of the functionals' spread may come from that.", "HSE06": 1.49, "HISS": 1.64, "r²SCAN": 1.39}, {"member": "a proton on an anion", "note": "The step is In–H + H on an anion → bare In + H₂, in a cell of charge +1. In HSE06 In2 doesn't end bare, but bonded to O121 too.", "HSE06": 0.33, "HISS": 0.38, "r²SCAN": 0.31}], "agreement": {"margin": 0.05, "all methods": {"on_each_member's_sign": {"agree": 2, "disagree": 0}, "on_each_pair's_order": {"agree": 1, "disagree": 0}}, "HISS against HSE06": {"on_each_member's_sign": {"agree": 2, "disagree": 0}, "on_each_pair's_order": {"agree": 1, "disagree": 0}, "mean_difference": 0.1, "mean_absolute_difference_as_percent_of_the_mean_size": 11.0, "mean_absolute_difference_in_changes_between_members_as_percent_of_their_mean_size": 8.6}, "r²SCAN against HSE06": {"on_each_member's_sign": {"agree": 2, "disagree": 0}, "on_each_pair's_order": {"agree": 1, "disagree": 0}, "mean_difference": -0.06, "mean_absolute_difference_as_percent_of_the_mean_size": 6.6, "mean_absolute_difference_in_changes_between_members_as_percent_of_their_mean_size": 6.9}}}, {"quantity": "the reaction energy, in eV", "methods_and_checks": ["Plane-wave PAW DFT, with waves that fade out about a cutoff of 510 eV and end at 561, the one k-point (¼, ¼, ¼) and 0.01 eV of Gaussian smearing. A learned potential proposed each route, and r²SCAN and HSE06 each relaxed its ends and its elastic band, unless a member's note says otherwise. The other hybrids are single points on HSE06's path, and the other functionals on r²SCAN's. Each member has its own lowest route, so the partner atoms can differ, as well as what the series changes. A route has a start and an end. Each is this route's own local minimum, with the reactants or the products side by side, and their lowest form can lie well under it. A site alone was relaxed once from the clean stack's structure, with no search for lower forms. Against 10 measured activation energies of H₂'s reaction with dangling bonds and of the H's loss, with zero-point terms, HSE06 was 0.35 eV off on average (16% of their size). That missed our marks, but beat predicting no change between like cases. The others' mean misses were: HISS 0.36 eV (17%), r²SCAN 0.39 eV (18%). At the Si and Ge of a channel, its barriers counted from H₂ in the gas were on average 0.33 eV too low (21%), and its energies to free an H atom 0.48 eV too high (18%). Some of the measured barriers count from H₂ dissolved in the oxide, which could move that first error by 0.1 eV (6%) either way. Those are all in Si, SiGe, SiC or SiO₂, and no other material's, passivant's or step's energy was checked. For Al₂O₃ on In-terminated InP(001), the HSE06 barrier for electrons from the valence edge of InP into amorphous Al₂O₃, as a mean over its interfaces, is 0.16 eV (4%) over the median of 2 laboratories' measurements, which span 0.6 eV. On Al₂O₃ on In-terminated InP(001): The disorder of so small a cell leaves a built-in field of about 0.5 V/nm in the film, in HSE06, which shifts its levels with depth."], "members": [{"member": "H in a bond of the channel, with the charge +1", "note": "The step is In–H + H in a bond of the channel → bare In + H₂, in a cell of charge +1. In HSE06 In2 doesn't end bare, but bonded to O121 too. In HSE06 and r²SCAN H264 starts on P9 alone, and not midway in a bond. In r²SCAN another route's start, with the reactants placed otherwise, lies 0.19 eV under this one's, so the barrier from there is that much higher. The two paths differ in whether In2–O249 changes, so some of the functionals' spread may come from that.", "HSE06": -0.78, "HISS": -0.83, "r²SCAN": -0.71}, {"member": "a proton on an anion", "note": "The step is In–H + H on an anion → bare In + H₂, in a cell of charge +1. In HSE06 In2 doesn't end bare, but bonded to O121 too.", "HSE06": 0.42, "HISS": 0.47, "r²SCAN": 0.34}], "agreement": {"margin": 0.05, "all methods": {"on_each_member's_sign": {"agree": 2, "disagree": 0}, "on_each_pair's_order": {"agree": 1, "disagree": 0}}, "HISS against HSE06": {"on_each_member's_sign": {"agree": 2, "disagree": 0}, "on_each_pair's_order": {"agree": 1, "disagree": 0}, "mean_difference": 0.0, "mean_absolute_difference_as_percent_of_the_mean_size": 8.3, "mean_absolute_difference_in_changes_between_members_as_percent_of_their_mean_size": 8.3}, "r²SCAN against HSE06": {"on_each_member's_sign": {"agree": 2, "disagree": 0}, "on_each_pair's_order": {"agree": 1, "disagree": 0}, "mean_difference": -0.005, "mean_absolute_difference_as_percent_of_the_mean_size": 12.5, "mean_absolute_difference_in_changes_between_members_as_percent_of_their_mean_size": 12.5}}}]}